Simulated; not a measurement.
{"material": "anatase TiO₂ with 1 Al for Ti and 1 Ta for Ti in 16 formula units, in the lowest arrangement found, stress-free", "wanted": "its permittivity, soft modes and gap, as a capacitor's dielectric", "series": ["anatase TiO₂ with 1 Al for Ti in 16 formula units, made neutral, in the lowest arrangement found, stress-free: what makes it neutral changes", "anatase TiO₂ with 1 Al for Ti and 1 M for Ti in 16 formula units, in the lowest arrangement found, stress-free: M changes", "anatase TiO₂ with n times 1 Al for Ti and 1 Ta for Ti, in the lowest arrangement found, stress-free: the share changes", "anatase TiO₂ with 1 M for Ti and 1 Ta for Ti in 16 formula units, in the lowest arrangement found, stress-free: M changes"], "method": "Plane-wave PAW DFT in VASP 6.6.1 (a patched build, r10), at 0 K and without spin, in a neutral periodic cell, Ti₁₄AlTaO₃₂. It has a cutoff of 600 eV, mostly the GW potentials, a correction for Pulay stress, and 4 k-points, moved a quarter of a step off Γ. The learned potential PET-MAD relaxed all 5 distinct arrangements of the added and missing atoms. It then searched for distortions from 184 shaken starts, and PBEsol relaxed its lowest 5 minima and went on from the lowest. The arrangements had two searches, of which the second and longer favoured symmetric ones, and replaced the first only if PBEsol put it 3 meV per formula unit lower. As the cell repeats, its added Al and Ta atoms form endless rows of sites under 4 Å apart. Each functional relaxed the atoms and the lattice itself, and went on downhill wherever a vibration at Γ was unstable, alone or with a strain, whose stiffness was taken from the learned potential. So only distortions with this cell's period were tried. Force constants are by central differences: along all 141 directions in PBEsol, and along the soft and polar ones (19 in r²SCAN+rVV10 and 21 in the LDA) in the others, with PBEsol's between the rest. Optical permittivities and Born charges are by perturbation theory, which VASP doesn't have for meta-GGAs. So each permittivity that is labelled r²SCAN+rVV10 has that functional's structure and forces, but PBEsol's optical part and Born charges on that structure. For fields of 1 MV/cm, the atoms are relaxed at fixed strain under the field's forces on their zero-field Born charges, with the symmetry that the field leaves. Gaps are on a finer mesh through Γ. A hybrid's is for the r²SCAN+rVV10 structure, as PBEsol's gap there plus the hybrid's change from it on a coarse mesh. The dielectric-dependent hybrid is PBE0 with its share of exact exchange set to 1 over PBEsol's mean optical permittivity there.", "definitions": "Permittivities are relative and at fixed strain, for one domain with classical ions at 0 K, and have no part from moving walls, hopping defects or carriers. a, b and c are the conventional axes of the ideal anatase structure, as this cell deforms them. Where it shears them, values along a, b and c are along the three perpendicular directions that lie nearest to them. A mean is a third of the trace. A numerical range is for every force constant being 0.1 eV/Å² stiffer or softer, and a permittivity is given as over a value where a direction that carries a dipole is too flat to resolve. The permittivity between two fields is the change in electric displacement over the change in field, each applied to the relaxed cell. An axis's soft mode is the lowest transverse vibration that gives at least a tenth of the ions' permittivity along it, or else the one that gives most. Where several give about a tenth, a slight change in the forces can change which that is. A negative frequency is an imaginary one. A polar distortion is one that allows a polarisation which the ions on their ideal sites wouldn't, and may be only a dopant's off-centring. Shifts are from the nearest ideal sites, less the anions' mean shift. Their polarisation has no part from the electrons, and includes that of the atoms that move around a dopant or vacancy, which isn't ferroelectricity. Space groups hold within 0.012 Å, and coordinations are Hoppe's effective ones. A cell's framework is the bonds of the cations on Ti's sites, up to 1.3 times each one's mean length. The cell counts as its phase while it keeps most of the ideal framework's bonds, gains few others, and keeps roughly its shape, so it may be tilted, distorted, or rebuilt around a dopant.", "known_errors": ["Against measurements, where the first method is judged by marks that were set beforehand. In these checks alone, a cell with any polar distortion counts as having a 1/ε of 0, since none of the measured crystals is ferroelectric.", "1/ε of rutile, anatase, SnO₂ and GeO₂ at room temperature, in r²SCAN+rVV10, PBEsol and the LDA: 7 values are off by a mean 27%, 31% and 21%, or with signs −23%, −31% and −19% (mark 20%). That misses.", "1/ε of rutile, titanates and BaZrO₃ under 50 K, in r²SCAN+rVV10, PBEsol and the LDA: 6 values are off by a mean 32%, 49% and 31%, or with signs −27%, −49% and −2.7% (mark 20%). That misses.", "1/ε between undoped oxides or their axes, in r²SCAN+rVV10, PBEsol and the LDA: 20 changes are off by 23%, 24% and 26% of their mean size (mark 50%); the sign is right in 20, 20 and 20 of 20 (mark 80%). That passes. Scored again afterwards, with each polar cell's own permittivity: 20 changes are off by 24%, 26% and 26% of their mean size; the sign is right in 20, 19 and 20 of 20.", "1/ε with doping or alloying, in rutile, perovskites and MgO, where Al in rutile has only a sign, in r²SCAN+rVV10, PBEsol and the LDA: 7 changes are off by 132%, 122% and 136% of their mean size (mark 50%); the sign is right in 8, 5 and 7 of 10 (mark 80%). That misses. Scored again afterwards, with each polar cell's own permittivity: 7 changes are off by 62%, 72% and 63% of their mean size; the sign is right in 8, 6 and 7 of 10.", "SrTiO₃'s permittivity between ±1 MV/cm at room temperature, from a fit that is probably extrapolated, and which of two directions in rutile a field lowers more, in r²SCAN+rVV10, PBEsol and the LDA: 1 value is off by 39%, 54% and 17%, or with signs 39%, 54% and 17% (mark 30%); the sign is right in 1, 1 and 1 of 1 (mark 100%). That misses.", "Undoped oxides' soft modes at room temperature, in r²SCAN+rVV10, PBEsol and the LDA: 11 values are off by a mean 17%, 27% and 15%, or with signs −14%, −27% and −9% (mark 15%). That misses.", "Undoped oxides' lattice constants at room temperature, in r²SCAN+rVV10, PBEsol and the LDA: 12 values are off by a mean 0.2%, 0.3% and 1.2%, or with signs −0.2%, −0.3% and −1.2% (mark 0.5%). That passes.", "Undoped oxides' optical permittivity, which for the first method is PBEsol's on its structure, in r²SCAN+rVV10, PBEsol and the LDA: 7 values are off by a mean 15%, 16% and 15%, or with signs 15%, 16% and 15% (mark 10%). That misses.", "Undoped oxides' gaps, mostly optical ones, in HSE06, the dielectric-dependent hybrid, r²SCAN+rVV10, PBEsol and the LDA: 18 values are off by a mean 8%, 6%, 29%, 42% and 40%, or with signs −2.6%, 3.0%, −29%, −42% and −40% (mark 10%); 11 changes are off by 38%, 20%, 38%, 48% and 43% of their mean size (mark 50%); the sign is right in 10, 11, 10, 9 and 10 of 11 (mark 80%). That passes.", "A ferroelectric cell's permittivity is that of one frozen domain. So a dopant or strain that makes it more polar can lower it here, and yet raise it at room temperature, by bringing the Curie point nearer. No such permittivity has a check against measurements.", "A finer k-mesh moved a soft mode's force constant by up to 0.1 eV/Å² in rutile, anatase and SrTiO₃, which is about 3% of a permittivity of 100, and 30% of one of 1,000. Equivalent axes can differ by as much. Four cases were repeated whole on finer meshes, which moved their gaps by under 1%.", "In the first 63 repeats in Quantum ESPRESSO, with other potentials, PBEsol's 1/ε differed by a median 3%. Soft crystals differed more: KTaO₃'s permittivity was about 330 here and 2,500 there, and BaO's 109 and 75.", "A doped cell is one arrangement, and not an average over them. So the arrangement, and the cell's shape, can decide the sign of a change, and of a trend with the share.", "The learned potential slightly favours polar forms. Of the first 135 cells that were searched again from another seed, two ended lower, by 1 and 4 meV per formula unit. "], "static_permittivity_along_a_b_c": {"r²SCAN+rVV10": [48.1, 50.2, 24.8], "PBEsol": [52.4, 55.0, 26.3], "LDA": [44.9, 46.4, 24.7]}, "mean_static_permittivity": {"r²SCAN+rVV10": 41.0, "PBEsol": 44.6, "LDA": 38.7}, "optical_permittivity_along_a_b_c": {"PBEsol on the r²SCAN+rVV10 structure": [6.49, 6.49, 5.96], "PBEsol": [6.48, 6.48, 5.95], "LDA": [6.52, 6.52, 5.96]}, "along b (the most polarisable axis in PBEsol)": {"static_permittivity's_numerical_range": {"r²SCAN+rVV10": [49.5, 50.8], "PBEsol": [54.2, 55.8], "LDA": [45.9, 47.0]}, "permittivity_between_fields_of_±1_MV_per_cm": {"r²SCAN+rVV10": 49.8, "PBEsol": 54.3, "LDA": 46.2}, "polarisation_gained_in_each_field_uC_per_cm2": {"r²SCAN+rVV10": [4.32, 4.32], "PBEsol": [4.72, 4.72], "LDA": [4.0, 4.0]}, "energy_stored_in_each_field_J_per_cm3": {"r²SCAN+rVV10": [2.15, 2.15], "PBEsol": [2.34, 2.34], "LDA": [1.99, 1.99]}}, "soft_mode_along_a_b_c_per_cm": {"r²SCAN+rVV10": [253, 204, 322], "PBEsol": [202, 193, 311], "LDA": [251, 212, 325]}, "its_share_of_the_ions'_permittivity": {"r²SCAN+rVV10": [0.65, 0.28, 0.13], "PBEsol": [0.1, 0.26, 0.2], "LDA": [0.58, 0.18, 0.11]}, "the_cell's_lowest_and_highest_optical_vibration_per_cm": {"PBEsol": [68, 860]}, "gap_eV": {"r²SCAN+rVV10": 2.57, "PBEsol": 2.18, "LDA": 2.15, "HSE06": 3.73, "dielectric-dependent hybrid": 3.61}, "dielectric-dependent_hybrid's_share_of_exact_exchange": 0.158, "space_group": {"r²SCAN+rVV10": "Pmm2, barely polar", "PBEsol": "Pmm2, barely polar", "LDA": "Pmm2, barely polar"}, "a_b_c_A": {"r²SCAN+rVV10": [3.773, 3.775, 9.537], "PBEsol": [3.77, 3.771, 9.568], "LDA": [3.742, 3.743, 9.481]}, "angles_deg": {"r²SCAN+rVV10": [90.0, 90.0, 90.0], "PBEsol": [90.0, 90.0, 90.0], "LDA": [90.0, 90.0, 90.0]}, "volume_per_formula_unit_A3": {"r²SCAN+rVV10": 33.97, "PBEsol": 34.01, "LDA": 33.2}, "mean_polar_shift_of_Ti_along_a_b_c_A": {"r²SCAN+rVV10": [0.0, 0.0, 0.004], "PBEsol": [0.0, 0.0, 0.004], "LDA": [0.0, 0.0, 0.004]}, "polarisation_of_the_ions'_shifts_by_formal_charges_uC_per_cm2": {"r²SCAN+rVV10": 0.6, "PBEsol": 0.6, "LDA": 0.6}, "what_explains_them_in_r²SCAN+rVV10": {"by_element": {"Ti": {"mean_bond_A": 1.944, "shortest_bond_A": 1.888, "coordination": 5.9, "largest_shift_A": 0.09, "mean_PBEsol_born_charge_along_a_b_c_e": [6.49, 6.4, 5.55]}, "Al": {"mean_bond_A": 1.911, "shortest_bond_A": 1.897, "coordination": 6.0, "largest_shift_A": 0.01, "mean_PBEsol_born_charge_along_a_b_c_e": [3.64, 3.7, 3.67]}, "Ta": {"mean_bond_A": 1.968, "shortest_bond_A": 1.952, "coordination": 6.0, "largest_shift_A": 0.01, "mean_PBEsol_born_charge_along_a_b_c_e": [5.9, 7.42, 6.97]}, "O": {"largest_shift_A": 0.07, "mean_PBEsol_born_charge_along_a_b_c_e": [-3.14, -3.15, -2.76]}}, "framework's_bonds": {"ideal": 96, "lost": 0, "new": 0}, "valence_edge": {"over_the_mean_potential_at_the_oxygen_cores_eV": 122.31, "elements'_shares": {"O": 0.97}}, "conduction_edge": {"over_the_mean_potential_at_the_oxygen_cores_eV": 124.88, "elements'_shares": {"Ti": 0.97}}}, "changes": {"from": "anatase TiO₂, stress-free", "1000 over the mean static permittivity": {"r²SCAN+rVV10": 3.4, "PBEsol": 3.1, "LDA": 3.5, "methods_agree_on_the_sign": "yes"}, "the permittivity between fields of ±1 MV/cm along the most polarisable axis": {"r²SCAN+rVV10": -7.5, "PBEsol": -8.3, "LDA": -6.9, "methods_agree_on_the_sign": "yes"}, "the gap, in eV": {"r²SCAN+rVV10": 0.02, "PBEsol": 0.04, "LDA": 0.04, "HSE06": 0.04, "dielectric-dependent hybrid": 0.11, "methods_agree_on_the_sign": "too close to tell"}}, "r²SCAN+rVV10_structure": {"cell_A": [[7.547, 0.0, 0.0], [0.0, 7.551, 0.0], [0.0, 0.0, 9.537]], "fractional_positions": {"Ti": "0.0011 0.0000 0.0000; 0.2500 0.2535 0.5087; 0.0045 0.2496 0.2501; 0.2500 0.0000 0.7495; 0.0072 0.5000 0.0011; 0.2500 0.7465 0.5087; 0.0045 0.7504 0.2501; 0.4989 0.0000 0.0000; 0.7500 0.2457 0.4916; 0.4955 0.2496 0.2501; 0.7500 0.0000 0.7516; 0.4928 0.5000 0.0011; 0.7500 0.7543 0.4916; 0.4955 0.7504 0.2501", "Al": "0.2500 0.5000 0.7505", "Ta": "0.7500 0.5000 0.7491", "O": "0.0011 0.0000 0.2083; 0.2500 0.2517 0.7118; 0.0008 0.2500 0.4577; 0.2500 0.0000 0.9595; 0.2500 0.0000 0.5451; 0.0001 0.2500 0.0421; 0.2500 0.2513 0.2921; 0.9986 0.0000 0.7929; 0.0024 0.5000 0.2074; 0.2500 0.7483 0.7118; 0.0008 0.7500 0.4577; 0.2500 0.5000 0.9533; 0.2500 0.5000 0.5494; 0.0001 0.7500 0.0421; 0.2500 0.7487 0.2921; 0.0035 0.5000 0.7898; 0.4989 0.0000 0.2083; 0.7500 0.2474 0.7052; 0.4992 0.2500 0.4577; 0.7500 0.0000 0.9577; 0.7500 0.0000 0.5394; 0.4999 0.2500 0.0421; 0.7500 0.2496 0.2906; 0.5014 0.0000 0.7929; 0.4976 0.5000 0.2074; 0.7500 0.7526 0.7052; 0.4992 0.7500 0.4577; 0.7500 0.5000 0.9580; 0.7500 0.5000 0.5380; 0.4999 0.7500 0.0421; 0.7500 0.7504 0.2906; 0.4965 0.5000 0.7898"}}, "run_times": ["a search with the learned potential PET-MAD (48 atoms): 206 s on 16 vCPUs (AMD EPYC).", "a search with the learned potential PET-MAD (48 atoms): 188 s on 32 vCPUs (AMD EPYC).", "PBEsol relaxation in VASP, 6 runs (48 atoms): 145 to 529 s each on 32 vCPUs (AMD EPYC, Intel Xeon).", "PBEsol forces on displaced atoms in VASP, 4 runs (48 atoms): 1,652 to 2,402 s each on 32 vCPUs (AMD EPYC).", "r²SCAN+rVV10 relaxation in VASP (48 atoms): 1,038 s on 32 vCPUs (Intel Xeon).", "PBEsol permittivity and Born charges by perturbation theory in VASP, 2 runs (48 atoms): 2,112 to 2,162 s each on 32 vCPUs (AMD EPYC, Intel Xeon).", "r²SCAN+rVV10 forces on displaced atoms in VASP, 2 runs (48 atoms): 1,349 to 2,011 s each on 32 vCPUs (AMD EPYC).", "r²SCAN+rVV10 relaxation under constant forces in VASP (48 atoms): 937 s on 32 vCPUs (AMD EPYC).", "r²SCAN+rVV10 levels on a fine mesh in VASP (48 atoms): 1,115 s on 32 vCPUs (AMD EPYC).", "PBEsol relaxation under constant forces in VASP (48 atoms): 341 s on 32 vCPUs (AMD EPYC).", "PBEsol levels on a fine mesh in VASP, 2 runs (48 atoms): 815 to 1,255 s each on 32 vCPUs (AMD EPYC).", "LDA relaxation in VASP (48 atoms): 540 s on 32 vCPUs (AMD EPYC).", "LDA forces on displaced atoms in VASP, 2 runs (48 atoms): 240 to 835 s each on 32 vCPUs (Intel Xeon).", "LDA permittivity and Born charges by perturbation theory in VASP (48 atoms): 1,106 s on 32 vCPUs (AMD EPYC).", "LDA relaxation under constant forces in VASP (48 atoms): 262 s on 32 vCPUs (AMD EPYC).", "LDA levels on a fine mesh in VASP (48 atoms): 1,142 s on 32 vCPUs (AMD EPYC).", "HSE06 single point in VASP (48 atoms): 3,886 s on 32 vCPUs (AMD EPYC).", "dielectric-dependent hybrid single point in VASP (48 atoms): 1,586 s on 32 vCPUs (AMD EPYC)."]}